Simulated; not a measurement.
{"step": "CH2CH* → C2H2* + H*", "face": "Cu(111)", "about": "Part of a network of reactions for the thermal atomic layer deposition of Cu on itself. The slab was cut from the crystal at rev-vdW-DF2's lattice (a = 3.608 Å), and is 6.2 Å thick, with its lowest 50% of atoms held. In rev-vdW-DF2's tests of this slab with Cl, CO and an adatom, a finer k-mesh than the energies' moved an energy of adsorption by up to 0.02 eV (1.4%), a wider cell (where the site was the same) by 0.03 eV (2.2%), and more held layers by 0.04 eV (3.0%), where the percentages are of those energies' mean size.", "method": "Plane-wave PAW DFT in our DFT code. rev-vdW-DF2 made the structures and vibrations, from starts that learned potentials proposed, and r²SCAN+rVV10, optB88-vdW and RPBE are single points on those structures. optB88-vdW is close kin to rev-vdW-DF2, so their agreement shows little, and RPBE has no dispersion, so it binds large fragments too weakly. A star marks what is adsorbed. Each fragment is alone in its cell on a clean face, where a film that grows is crowded and rough. Energies are electronic, with no zero-point energy unless they say so. The slab is Cu64, with its lowest 32 atoms held, in a cell of 0.90 nm² by 22.5 Å, with a dipole correction. Its k-mesh is 2×2 shifted for structures and 4×4 shifted for energies, which are extrapolated from a Gaussian smearing of 0.2 eV. Each energy had a search for lower electronic states. rev-vdW-DF2's also tested for a magnet, and the other methods have spin only where it found one. Wavenumbers are with the slab held still, so by the reduced mass the stretch of a bond to one of its atoms is too low, by up to about half where that atom is much the lighter. Reactants and products are each at their lowest found, and apart, from runs that aren't among those timed here. Atoms count as bonded within 1.22 times the sum of their covalent radii plus 0.1 Å, and hollows of different stacking aren't told apart.", "search": "The learned potential PET-MAD began 18 scans and 40 guesses with the bonds half made, and refined the lowest, which it also tried at 24 other places. Another learned potential climbed from 32 copies of the lowest tops. DFT tried 2 of the lowest paths, and a lower one may exist. Moves between sites and conformers are taken to be faster than the step. One calculator jumped between all these structures, which is the likely cause of any warning on its trajectory's energy.", "known_errors": ["Against 15 barriers of small molecules on Ru, Rh, Ir and NiAl, derived from measurements (three are those of functionals that match molecular beams, one of them RPBE), the mean absolute error was 0.41 eV (46% of the mean size) in rev-vdW-DF2, 0.50 (55%) in r²SCAN+rVV10, 0.35 (39%) in optB88-vdW and 0.16 (18%) in RPBE. On average rev-vdW-DF2 put the 7 from the gas 0.56 eV (77%) too low, the 5 splittings on the surface 0.29 eV (31%) too low and the 3 recombinations 0.28 eV (22%) too high. In rev-vdW-DF2, 29 differences between them of over 0.2 eV (0.87 on average) were 58% off, and 86% had the right sign. So rev-vdW-DF2 missed our pass mark (0.2 eV and 25%, with differences under 50% off and 85% right in sign). RPBE met it. Trends between faces are barely tested. No measured case had a halogen, a precursor or a large ligand, or was on Mo or a silicide.", "A random 162 steps were searched again on PET-MAD alone, about three times as hard and from another seed. In rev-vdW-DF2 its top was over 0.1 eV lower (about 14% of a typical barrier) in 24, and that much higher in 11. Only 10 of the lower ones were converged saddles that lead to the products, and those were at most 0.5 eV lower.", "As a test of the program alone, VASP made r²SCAN+rVV10 single points on the same structures for 1099 steps of smaller fragments without spin. Its barriers differed from our DFT code's by a mean 0.004 eV (0.6% of their mean size), and by at most 0.03."], "outcome": "The top is a saddle that was converged on DFT's forces, with a negative curvature along its mode. DFT relaxations from its two sides gave the structures before and after it. Those could stop at 0.05 eV/Å, so either may be a shelf and no true minimum.", "top_above_the_reactants_eV": {"rev-vdW-DF2": 0.83, "r²SCAN+rVV10": 0.72, "optB88-vdW": 0.96, "RPBE": 0.97, "range": "0.25 eV, 29% of their mean size (0.24 eV without RPBE)"}, "reaction_energy_eV": {"rev-vdW-DF2": 0.03, "r²SCAN+rVV10": -0.16, "optB88-vdW": 0.13, "RPBE": 0.15, "range": "0.31 eV, 264% of their mean size (0.29 eV without RPBE)", "signs": "differ"}, "rates": {"about": "By transition-state theory, at kT/h over the highest in free energy of the top and the two sides, with no tunnelling, diffusion or count of equivalent paths. Where two fragments meet, a constant is per site, and is to be multiplied by both coverages. The adsorbate's atoms vibrate harmonically on a rigid slab, with imaginary modes and those under 50 cm⁻¹ raised to that, which understates the entropy of what is loosely bound.", "°C": [200, 300, 400], "forward": {"rev-vdW-DF2_zero_point_change_to_the_top_eV": -0.16, "rev-vdW-DF2_prefactor_over_the_top_at_300_°C_per_s": "2.1e+12", "log10_rate_constant_per_s": {"rev-vdW-DF2": [5.2, 6.4, 7.4], "r²SCAN+rVV10": [6.4, 7.5, 8.2], "optB88-vdW": [3.8, 5.3, 6.4], "RPBE": [3.7, 5.3, 6.4], "range": [2.7, 2.2, 1.8], "range_without_RPBE": [2.6, 2.2, 1.8]}}, "backward": {"rev-vdW-DF2_zero_point_change_to_the_top_eV": -0.04, "rev-vdW-DF2_prefactor_over_the_top_at_300_°C_per_s": "1.0e+13", "log10_rate_constant_per_s": {"rev-vdW-DF2": [4.8, 6.3, 7.3], "r²SCAN+rVV10": [4.0, 5.6, 6.8], "optB88-vdW": [4.5, 6.0, 7.1], "RPBE": [4.6, 6.1, 7.2], "range": [0.8, 0.7, 0.5], "range_without_RPBE": [0.8, 0.7, 0.5]}}}, "in_rev-vdW-DF2": {"apart": {"CH2CH*": "C to 3 Cu; C to 1 Cu", "C2H2*": "C to 3 Cu (×2)", "H*": "H to 3 Cu"}, "along_the_path": {"before": {"eV_against_the_top_on_the_structures_mesh": -0.83, "parting_C3–H4_Å": 1.09, "bonded": "C to 3 Cu; C to 1 Cu"}, "top": {"eV_against_the_top_on_the_structures_mesh": 0.0, "parting_C3–H4_Å": 1.56, "bonded": "C to 3 Cu (×2); H to 2 Cu"}, "after": {"eV_against_the_top_on_the_structures_mesh": -0.25, "parting_C3–H4_Å": 2.26, "bonded": "C to 3 Cu (×2); H to 2 Cu"}}, "at_the_top": {"bonds_to_the_slab_Å": {"C1–Cu(s)": [2.02, 2.07, 2.13], "C3–Cu(s)": [2.12, 2.13, 2.23], "H4–Cu(s)": [1.72, 1.78]}, "own_bonds_Å": {"C1–H2": 1.1, "C1–C3": 1.39, "C3–H5": 1.1}, "bader_charge_e": -0.68, "bader_charges_e": {"C1": -0.39, "H2": 0.07, "C3": -0.33, "H4": -0.1, "H5": 0.08}, "work_function_eV": {"clean": 5.02, "with_it": 4.49}, "d_band_centre_of_the_bonded_atoms_when_clean_eV": -2.44, "largest_move_of_a_slab_atom_Å": 0.23, "wavenumbers_cm-1": "914i 218 245 296 350 460 693 850 911 994 1057 1148 1251 2980 3013", "structure_Å": "C1 0.00 0.00 1.48; H2 0.56 0.19 2.40; C3 -1.20 -0.69 1.58; H4 -2.49 -0.01 1.01; H5 -1.60 -1.02 2.54; Cu(s) 1.21 0.79 0.06; Cu(s) 0.04 -1.53 0.08; Cu(s) -1.32 0.99 0.12; Cu(s) -2.51 -1.44 0.07"}}, "run_times": ["a search for a fragment's poses with the learned potential PET-MAD (69 atoms): 173 s on 16 vCPUs (AMD EPYC).", "a search for a step's saddles with the learned potential PET-MAD (69 atoms): 1,013 s on 16 vCPUs (Intel Xeon).", "rev-vdW-DF2 search for a saddle and its ends in our DFT code, with the learned potential PET-MAD choosing the steps (69 atoms): 1,378 s on 16 vCPUs (Intel Xeon).", "rev-vdW-DF2 relaxation of a slab in our DFT code (64 atoms): 33 s on 16 vCPUs (AMD EPYC).", "rev-vdW-DF2 single point on a slab in our DFT code, with a search for lower electronic states, 3 runs (64 to 69 atoms): 61 to 345 s each on 16 vCPUs (AMD EPYC, Intel Xeon).", "r²SCAN+rVV10 single point on a slab in our DFT code, with a search for lower electronic states, 2 runs (64 to 69 atoms): 156 to 324 s each on 16 vCPUs (AMD EPYC, Intel Xeon).", "optB88-vdW single point on a slab in our DFT code, with a search for lower electronic states, 2 runs (64 to 69 atoms): 51 to 109 s each on 16 vCPUs (AMD EPYC, Intel Xeon).", "RPBE single point on a slab in our DFT code, with a search for lower electronic states, 2 runs (64 to 69 atoms): 42 to 131 s each on 16 vCPUs (AMD EPYC, Intel Xeon).", "searches for saddles and their ends with a learned potential, and not DFT (69 atoms): 22 s on one shared H100.", "rev-vdW-DF2 force constants of an adsorbate by finite differences in our DFT code (69 atoms): 1,114 s on 16 vCPUs (Intel Xeon)."]}